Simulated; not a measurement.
{"formula": "Ca2YPt9", "space_group": "R-3m", "property": "Bader charges", "method": {"name": "r²SCAN, with Bader's analysis of the density", "program": "our DFT code", "known_error": "In our tests on over 100 crystals, our DFT code's and VASP's mean charges of an element differed by 0.01 e in the median, and by about 0.3 e at most, in perchlorates, where our DFT code's match a calculation with all the electrons."}, "notes": ["Sites are numbered by element in the order of the structure's list, and are given only where an element's atoms differ by 0.05 e or more.", "A Bader charge is not an oxidation state: in a salt it's usually smaller, and in an alloy it also counts how the atoms share the space.", "Our own script averages the atoms' charges, and gives any maximum of the density on a bond between two like atoms of a non-metal or metalloid to those atoms.", "Electrons between the atoms, as in an electride, count as an atom's unless the density has a maximum there.", "The values leave out spin–orbit coupling."], "structure": {"cell": {"a": 5.346, "c": 26.621}, "sites": [["Ca", "6c", 0, 0, 0.1419], ["Y", "3a", 0, 0, 0], ["Pt", "3b", 0, 0, 0.5], ["Pt", "6c", 0, 0, 0.3327], ["Pt", "18h", 0.1654, 0.8346, 0.249]], "relaxed_in": "r²SCAN", "starting_structure": "a calculated one from the Alexandria database"}, "values": {"mean_charges_e": {"Ca": 1.42, "Y": 1.95, "Pt": -0.53}, "charges_of_unlike_sites_e": {"Pt1": -0.62, "Pt2": -0.5, "Pt3": -0.53}, "mean_basin_volumes_Å3": {"Ca": 12.5, "Y": 15.3, "Pt": 19.9}}, "ground_state": {"method": "r²SCAN", "program": "our DFT code", "energy_above_hull_meV_per_atom": 21, "magnetic_order": "none"}, "run_times": {"this_property": ["Our DFT code, r²SCAN single point with Bader charges (12 atoms, 500 k-points): 32 s on 4 vCPUs (AMD EPYC)."]}}